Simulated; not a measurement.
{"subject": "3C-SiC with Mg on 1.56% of the C sites (7.6×10²⁰ cm⁻³)", "series": ["Dopants on 1.56% of the C sites of 3C-SiC (7.6×10²⁰ cm⁻³)", "Mg on C in 3C-SiC"], "host": {"name": "3C-SiC", "space_group": "F-43m", "conventional_vectors_ang": {"a": [4.357, 0.0, 0.0], "b": [0.0, 0.0, 4.357], "c": [0.0, -4.357, 0.0]}, "about": "Its lattice was relaxed beforehand in our DFT code, with r²SCAN.", "conduction_edge_at": "X", "valence_edge_at": "Γ"}, "cell": {"about": "One neutral dopant in a periodic cell with the undoped lattice, so the dopants form an ordered array, all of them substitutional, with no pairs, clusters or compensating defects. It doesn't show whether so much can be dissolved, or how much of it would be active in a real sample. In particular, one neutral dopant can't form a negative DX centre by taking another's electron.", "formula": "Si64C63Mg", "nearest_dopants_apart_ang": 12.3, "vectors_ang": [[0.0, 8.713, 8.713], [8.713, 0.0, 8.713], [8.713, 8.713, 0.0]]}, "structure": {"method": "r²SCAN in VASP 6.6.1 (our patched build), on a k-mesh of 3×3×3, through Γ, with our own optimiser. PBEsol first relaxed 6 starts with no symmetry in a cell of 64 atoms: the dopant on its site, with its neighbours moved out or in, with a bond broken in either of two ways, and shaken. r²SCAN then relaxed the lowest few there, each with the symmetry that it nearly had, and the best once more with no symmetry and a bond stretched. The lowest, and up to three others that might be lower at this concentration, were then relaxed in this cell. A form with less symmetry is taken only if it's lower by about 0.03 eV. In r²SCAN, a dopant whose valence differs from the replaced atom's began with a moment, and unless one is given lost it, or was lower without it. A hybrid's own relaxation, which wasn't run, might trap a carrier that this leaves free.", "site": "C site, beside 4 Si", "point_group": "3m", "keeps_the_site's_symmetry": false, "dopant's_move_ang": 1.37, "bonds_ang": ["C 2.103", "C 2.103", "C 2.103", "Si 2.268", "Si 2.268", "Si 2.268", "Si 2.559", "Si 2.559", "Si 2.559", "Si 2.776"], "the_replaced_atom's_bonds_ang": ["Si 1.887", "Si 1.887", "Si 1.887", "Si 1.887"], "atoms_near_the_dopant_ang": ["Mg 0.000 0.000 0.000", "C -1.366 -0.832 -1.366", "C 0.832 1.366 -1.366", "C -1.366 1.366 0.832", "Si -0.270 -2.235 -0.270", "Si 2.235 0.270 -0.270", "Si -0.270 0.270 2.235", "Si -2.529 0.277 -0.277", "Si -0.277 2.529 -0.277", "Si -0.277 0.277 -2.529", "Si 1.603 -1.603 1.603", "C 3.078 1.474 0.820", "C -1.474 -3.078 0.820", "C 0.820 1.474 3.078", "C -1.474 -0.820 3.078", "C 0.820 -3.078 -1.474", "C 3.078 -0.820 -1.474", "Si 1.900 2.481 1.900", "Si -2.481 -1.900 1.900", "Si 1.900 -1.900 -2.481", "C 0.809 3.573 0.809", "C -3.573 -0.809 0.809", "C 0.809 -0.809 -3.573", "Si -2.483 2.483 1.898", "Si -2.483 -1.898 -2.483", "Si 1.898 2.483 -2.483", "C -1.375 1.375 -3.555", "C -3.555 1.375 -1.375", "C -1.375 3.555 -1.375", "C 2.912 -0.744 2.912", "C 0.744 -2.912 2.912", "C 2.912 -2.912 0.744"], "other_forms": [{"energy_over_it_eV": 0.08, "site": "C site, beside 4 Si", "point_group": "3m", "keeps_the_site's_symmetry": false, "dopant's_move_ang": 0.69, "bonds_ang": ["Si 2.239", "Si 2.413", "Si 2.413", "Si 2.413"], "moment_bohr_magnetons": 1.99}], "notes": ["Another site or form lies close, and the other methods might prefer it."]}, "lattice_strain": {"method": "r²SCAN in VASP 6.6.1 (our patched build): the doped cell's stress, less the undoped cell's and corrected for the plane waves' cutoff and the forces left on its atoms, over the host's stiffness. This is the strain that would free the cell, to first order, averaged over the dopant's orientations. It includes the free carriers' own effect. The bands below are at the undoped lattice, and the gap's further change is the undoped host's under this strain, in r²SCAN.", "known_error": "Against measured lattices, for 17 dopants in Si, Ge, diamond, GaAs, GaSb and two oxides, the median error in the strain over the dopants' density was 0.25 Å³, or 9%, with every sign right, which passed our check. In those oxides, Nb's in SrTiO₃ was 1% too large, and Sn's in In₂O₃ 37% too small. It has no layered host.", "mean_linear_strain_percent": 0.29, "linear_strain_over_the_dopants'_density_ang3": 3.83, "gap's_further_change_eV": 0.006}, "bands": {"method": "Each method is a self-consistent run in VASP 6.6.1 (our patched build) on the structure above, with a Gaussian smearing of 0.08 eV and no spin–orbit coupling. Our own script unfolds its orbitals by projecting them on the host's Bloch states. A doped cell's band edge is where most of the weight of the host's edge state has gone, so the dopant's own states may lie in the gap beyond it. Where the dopant splits degenerate states, an edge or valley is the mean of those that fold onto one k-point of the cell. Changes are from the same cell with no dopant, and an edge's own shift is against the mean potential at the cores of the host's atoms beyond the dopant's neighbours. A share on an atom is that of the weight within all the atoms' spheres. Carriers count as free where over half of their orbital (or 35%, if that gives a whole number of them) lies on the host's few states nearest the edge, or nearly all on its nearest dozen, and the edge itself holds some. Two filled orbitals that share one such state evenly count as one. The plane waves reach 430 eV, with the PAW files C_GW, Mg_GW and Si_GW. The array folds host states near the valence edge onto each other, and the dopant's self-consistent potential mixes them. The scattering potential is the root-mean-square matrix element between those that first become nearly level, about 0.14 eV from the edge and 0.62 Å⁻¹ apart, times the cell's volume. Where a second band is nearly level at the same wavevector, the mean includes the element with it too, which may be zero by symmetry. In the Born approximation the rate of scattering between them goes as its square. It isn't a mobility, and says nothing of scattering between other states. It's left out where the dopant mixes them strongly with further levels. Levels are from the doped cell's valence edge, and their ranges are over the k-points that were run. The dopant's own are the states with over a quarter of their weight on it, within the energies that were looked at.", "known_error": "Which of a dopant's carriers are bound, and its own levels, weren't checked against measurements, and one dopant in a cell can't be a mixture of charge states. Mo on 6.25% of In₂O₃'s In sites has no free electrons here in HSE06, though measured Mo-doped films have 2 to 5×10²⁰ cm⁻³. In our tests on F in ZnO and Al in Si, a cutoff of 620 eV with finer grids moved the meta-GGAs' change of gap, Fermi level and mass by at most 1%. For Al in 54 atoms of Si, a finer k-mesh moved HSE06's by 3%, 1% and under 1%. The array's shape matters. For 147 dopants in two shapes of cell, scaled to one concentration, r²SCAN's change of gap differed by a median of 0.012 eV (28% of it), and for one in ten by over 0.04 eV, or more than its own size.", "HSE06, a screened hybrid": {"k_mesh": "2×2×2, through Γ", "spin": "It was run without spin.", "outcome": "It gives no free carriers.", "undoped_gap_eV": 2.223, "gap_change_eV": 0.077, "conduction_edge": {"shift_eV": 0.006, "weight_kept_percent": 93, "on_the_dopant_percent": 1.6, "split_between": [{"shift_eV": -0.008, "weight_percent": 61}, {"shift_eV": 0.033, "weight_percent": 32}]}, "valence_edge": {"shift_eV": -0.071, "weight_kept_percent": 87, "on_the_dopant_percent": 0.1}, "gap_between_the_cell's_filled_and_empty_bands_at_the_k_points_run_eV": 0.592, "valence_band_at_the_level_that_one_hole_for_each_dopant_would_reach": {"slope_over_the_undoped_band's": 0.9, "at_each_pair_of_k_points": [0.91, 0.91, 0.89, 0.9], "with_only_the_seven_nearest_put_down_to_the_array": 0.9, "with_the_array's_own_slowing": 0.82, "weight_kept_percent": 83, "on_the_dopant_percent": 0.1, "on_the_replaced_atom_when_undoped_percent": 1.1}, "scattering_potential_for_holes_eV_ang3": 15.0, "impurity_bands_in_the_gap": [{"range_at_its_few_k_points_eV": [1.22, 1.69], "on_the_dopant_percent": 4, "on_its_neighbours_percent": 42, "can_hold_electrons": 2}, {"range_at_its_few_k_points_eV": [1.48, 1.69], "on_the_dopant_percent": 4, "on_its_neighbours_percent": 39, "can_hold_electrons": 2}], "energies_looked_at_eV": [-1.2, 5.8], "notes": ["The cell's own gap is narrower than that between these edges, since other states lie between them.", "Its k-mesh is too coarse to give a wide band's mean level or filling, and may part one such band into several entries."]}, "r²SCAN, a meta-GGA": {"k_mesh": "6×6×6, through Γ", "spin": "It was run without spin.", "outcome": "It gives no free carriers.", "undoped_gap_eV": 1.72, "gap_change_eV": 0.096, "conduction_edge": {"shift_eV": 0.027, "weight_kept_percent": 82, "on_the_dopant_percent": 2.2, "split_between": [{"shift_eV": -0.256, "weight_percent": 16}, {"shift_eV": 0.027, "weight_percent": 82}]}, "valence_edge": {"shift_eV": -0.069, "weight_kept_percent": 87, "on_the_dopant_percent": 0.1}, "gap_between_the_cell's_filled_and_empty_bands_at_the_k_points_run_eV": 0.267, "valence_band_at_the_level_that_one_hole_for_each_dopant_would_reach": {"slope_over_the_undoped_band's": 0.9, "at_each_pair_of_k_points": [0.91, 0.91, 0.89, 0.9], "with_only_the_seven_nearest_put_down_to_the_array": 0.9, "with_the_array's_own_slowing": 0.82, "weight_kept_percent": 83, "on_the_dopant_percent": 0.1, "on_the_replaced_atom_when_undoped_percent": 1.1}, "scattering_potential_for_holes_eV_ang3": 15.0, "impurity_bands_in_the_gap": [{"mean_eV": 1.34, "range_eV": [1.09, 1.54], "filled_percent": 100, "on_the_dopant_percent": 4, "on_its_neighbours_percent": 40, "can_hold_electrons": 4}], "energies_looked_at_eV": [-1.2, 5.3], "notes": ["The cell's own gap is narrower than that between these edges, since other states lie between them."]}, "TASK, a meta-GGA made for band gaps": {"k_mesh": "6×6×6, through Γ", "spin": "It was run without spin.", "outcome": "It gives no free carriers.", "undoped_gap_eV": 1.99, "gap_change_eV": 0.079, "conduction_edge": {"shift_eV": 0.007, "weight_kept_percent": 89, "on_the_dopant_percent": 1.8, "split_between": [{"shift_eV": -0.421, "weight_percent": 9}, {"shift_eV": 0.007, "weight_percent": 89}]}, "valence_edge": {"shift_eV": -0.073, "weight_kept_percent": 87, "on_the_dopant_percent": 0.1}, "gap_between_the_cell's_filled_and_empty_bands_at_the_k_points_run_eV": 0.416, "valence_band_at_the_level_that_one_hole_for_each_dopant_would_reach": {"slope_over_the_undoped_band's": 0.9, "at_each_pair_of_k_points": [0.91, 0.91, 0.89, 0.9], "with_only_the_seven_nearest_put_down_to_the_array": 0.9, "with_the_array's_own_slowing": 0.82, "weight_kept_percent": 83, "on_the_dopant_percent": 0.1, "on_the_replaced_atom_when_undoped_percent": 1.1}, "scattering_potential_for_holes_eV_ang3": 16.0, "impurity_bands_in_the_gap": [{"mean_eV": 1.43, "range_eV": [1.17, 1.64], "filled_percent": 100, "on_the_dopant_percent": 4, "on_its_neighbours_percent": 40, "can_hold_electrons": 4}], "energies_looked_at_eV": [-1.2, 5.6], "notes": ["The cell's own gap is narrower than that between these edges, since other states lie between them."]}, "LAK, a meta-GGA made for gaps and bonding": {"k_mesh": "6×6×6, through Γ", "spin": "It was run without spin.", "outcome": "It gives no free carriers.", "undoped_gap_eV": 2.134, "gap_change_eV": 0.053, "conduction_edge": {"shift_eV": -0.013, "weight_kept_percent": 93, "on_the_dopant_percent": 1.7}, "valence_edge": {"shift_eV": -0.066, "weight_kept_percent": 87, "on_the_dopant_percent": 0.1}, "gap_between_the_cell's_filled_and_empty_bands_at_the_k_points_run_eV": 0.532, "valence_band_at_the_level_that_one_hole_for_each_dopant_would_reach": {"slope_over_the_undoped_band's": 0.9, "at_each_pair_of_k_points": [0.91, 0.91, 0.88, 0.9], "with_only_the_seven_nearest_put_down_to_the_array": 0.9, "with_the_array's_own_slowing": 0.82, "weight_kept_percent": 83, "on_the_dopant_percent": 0.1, "on_the_replaced_atom_when_undoped_percent": 1.1}, "scattering_potential_for_holes_eV_ang3": 15.0, "impurity_bands_in_the_gap": [{"mean_eV": 1.44, "range_eV": [1.2, 1.64], "filled_percent": 100, "on_the_dopant_percent": 4, "on_its_neighbours_percent": 41, "can_hold_electrons": 4}], "energies_looked_at_eV": [-1.2, 5.7], "notes": ["The cell's own gap is narrower than that between these edges, since other states lie between them."]}, "agreement": "The methods agree on the number of free carriers. At the undoped lattice the gap widens in HSE06, r²SCAN, TASK and LAK."}, "run_times": ["PBEsol relaxation of a doped cell in VASP, 6 runs (64 atoms): 176 to 616 s each on 8 vCPUs (AMD EPYC, Intel Xeon).", "r²SCAN relaxation of a doped cell in VASP, 4 runs (64 atoms): 552 to 1,411 s each on 16 vCPUs (AMD EPYC, Intel Xeon).", "r²SCAN relaxation of a doped cell in VASP, 3 runs (64 to 128 atoms): 1,148 to 3,091 s each on 32 vCPUs (AMD EPYC, Intel Xeon).", "r²SCAN bands of the doped cell in VASP (128 atoms): 2,441 s on 32 vCPUs (Intel Xeon).", "r²SCAN stress of the doped cell in VASP (128 atoms): 3,731 s on 32 vCPUs (AMD EPYC).", "r²SCAN stress of the undoped cell in VASP (128 atoms): 2,043 s on 32 vCPUs (AMD EPYC).", "r²SCAN bands of the undoped cell in VASP (128 atoms): 2,183 s on 32 vCPUs (AMD EPYC).", "TASK bands of the doped cell in VASP (128 atoms): 2,479 s on 32 vCPUs (AMD EPYC).", "TASK bands of the undoped cell in VASP (128 atoms): 1,496 s on 32 vCPUs (Intel Xeon).", "LAK bands of the doped cell in VASP (128 atoms): 2,278 s on 32 vCPUs (Intel Xeon).", "LAK bands of the undoped cell in VASP (128 atoms): 1,936 s on 32 vCPUs (AMD EPYC).", "HSE06 bands of the doped cell in VASP (128 atoms): 14,215 s on 32 vCPUs (AMD EPYC).", "HSE06 bands of the undoped cell in VASP (128 atoms): 12,534 s on 32 vCPUs (Intel Xeon)."]}